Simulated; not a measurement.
{"formula": "Zr3Mn2Ag", "space_group": "P4/mmm", "property": "optical response and colour of a metal", "method": {"name": "r²SCAN", "program": "dft", "known_error": "In our tests on 21 metals, its reflectance near 633 nm missed the measured one by 4 percentage points in the median, but by 19 to 28 in copper, TiN and AuAl₂, and in an earlier test by 38 in VN."}, "notes": ["The spectrum is that of independent particles, without local fields or spin–orbit coupling. The free electrons' damping isn't calculated, but taken as 0.1 eV. The transitions between bands are smeared by 0.1 eV, and their lifetimes, which would smooth peaks and dips, are left out.", "A reflectance is a flat surface's at normal incidence, and the colour is that of its mirror reflection in daylight. They and ε are means over polarisations. The film is free-standing and has that mean ε, and the sunlight is AM1.5G. The sphere is far smaller than the wavelength, and a value for a range is a mean over photon energy.", "These are the figures of the magnetic order that is given, and can change much with that order. The plasma energy and colour can be far off if the moments are false.", "The lowest plasmon is taken as the first energy at which ε₁ rises through zero with an ε₂ under 2, or under 5 if that zero is sharp. The strongest peak of energy loss can lie far higher. Over 8 eV ε₁ often grazes zero, so the plasmon can be many eV wide, and another zero could have counted. Its energy hasn't been tested against measurement.", "The remaining notes are on the crystal's structure and ground state.", "r²SCAN can give a metal moments that are too large, or that the real one lacks, and can choose the wrong order.", "r²SCAN's large moments on Mn made several metals' volumes over 5% too large in our tests."], "caution": "The crystal's structure or ground state is in some doubt; see the notes after the results.", "structure": {"cell": {"a": 3.11, "c": 11.988}, "sites": [["Zr", "1a", 0, 0, 0], ["Zr", "2g", 0, 0, 0.3234], ["Mn", "2h", 0.5, 0.5, 0.1652], ["Ag", "1d", 0.5, 0.5, 0.5]], "relaxed_in": "r²SCAN", "starting_structure": "a guess, made by putting other elements into a known structure and scaling its cell"}, "values": {"unscreened_plasma_energy_of_free_electrons_eV": 4.7, "least_unscreened_plasma_energy_over_polarisations_eV": 4.2, "polarisation_of_plasmon_and_onset": "across c", "lowest_plasmon_eV": 13.97, "interband_onset_eV": null, "reflectance_percent": {"450 nm": 46, "550 nm": 55, "633 nm": 60, "650 nm": 60}, "permittivity_at_633_nm": {"ε1": -5.7, "ε2": 20}, "interband_ε2": {"0.5 eV": 48, "0.75 eV": 35, "1 eV": 30, "1.25 eV": 24, "1.5 eV": 24, "2 eV": 19, "3 eV": 11, "5 eV": 6.6}, "plasmonic_quality_−ε1/ε2_at_633_nm": 0.29, "colour_CIELAB": {"L*": 80, "a*": 0, "b*": 9, "C*": 9}, "sunlight_absorbed_by_an_opaque_piece_percent": 40, "daylight_through_a_10_nm_film_percent": 27, "width_of_hyperbolic_range_eV": 0.0, "absorption_of_a_small_sphere_in_water_um2_per_um3": {"400 to 700 nm": 19, "700 to 1350 nm": 5.6}, "mean_interband_ε2_from_800_to_2500_nm": 30}, "ground_state": {"method": "r²SCAN", "program": "dft", "energy_above_hull_meV_per_atom": 91, "magnetic_order": "ferrimagnetic", "kind_of_order_is_decided_in_this_method": false}, "notes_on_the_results": {"notes": ["The free electrons' plasma energy is 4.70 eV (4.9 across c and 4.2 along c). The plasmon is given for light polarised across c, where the crystal conducts best. With the transitions between bands, the lowest plasmon lies at 13.97 eV, where that polarisation's ε₁ rises through zero and ε₂, with the free electrons' part, is 0.98.", "For light polarised across c, the ε₂ of the transitions between bands is already over 1 at 0.3 eV, the lowest energy that is looked at, so no onset is given. A clear window, in which it stays under 1 just above the plasmon, is looked for only where the plasmon lies under 5 eV.", "At 633 nm, depending on the polarisation, it reflects 62% across c and 56% along c, a contrast of 5 points by the unrounded values.", "The absorption of a small sphere of it in water has no strong, clear peak between 0.5 and 5 eV, but rises to 77 μm² per μm³ by 5 eV. The sphere's plasmon needs ε₁ near −3.5 and a small ε₂.", "From 2.89 eV to 3.65 eV, ε₁ is negative for one polarisation and positive for another, and that is the widest of several such stretches. But to count as hyperbolic it has to be larger in size than ε₂ in both, and no such range is 0.05 eV wide. Within that stretch it comes nearest at 2.98 eV, where ε is −1.0 + 12i across c and 0.72 + 8.3i along c.", "The remaining notes are on the crystal's structure and ground state.", "The crystal's relaxation moved far from the starting structure.", "The magnetic order is undecided, since the lowest states are too close to rank with confidence."]}, "run_times": {"this_property": ["r²SCAN single point with independent-particle optics (6 atoms, 784 k-points, 108 bands, k·p interpolation between the k-points, spin-polarised): 3.1 min on 4 vCPUs (AMD EPYC)."]}}